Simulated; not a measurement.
{"formula": "AsO2", "space_group": "Pnma", "property": "lattice thermal conductivity", "of": {"temperature_K": 300}, "method": {"name": "the phonons' Boltzmann equation with three-phonon, four-phonon and isotope scattering, and wave-like tunnelling between branches, on forces from r²SCAN+rVV10", "program": "Our DFT code, phono3py 4.13 and FourPhonon 1.3, with our own scripts for the force constants", "known_error": "In our test of r²SCAN+rVV10 near 300 K on 14 crystals of layers or chains, and none of molecules, it was typically a factor of 1.4 from the measured value, and mostly too high."}, "notes": ["The conductivity is a mean over directions, for the perfect lattice as it is at 0 K, whether or not that survives to this temperature.", "The force constants were fitted to the forces in 58 randomly displaced supercells, with Born charges found by perturbation theory in our DFT code with r²SCAN.", "Across weak bonds the value is the least sure: in three layered crystals, other random supercells moved it by 11 to 24%, and the ratio of the best direction to the worst by up to 37%.", "The strongest bonds set the cubic forces' share, which says little of a loosely held atom.", "The carriers' medians are weighted by the heat that each mode carries, and that of the free path needn't be the product of the other two. These medians follow whichever modes still carry the heat, so more scattering can raise them.", "The carriers' speed along a direction is only its part that way, and the figures that name no direction are of the mean.", "Branches are counted from the lowest at each wavevector.", "The phonons' mesh has 225 wavevectors, and a listed mode's share of the heat is that of all its equivalent wavevectors together. The modes nearest Γ also stand for the longer waves that the mesh misses, so their shares, and those of the lowest frequencies, depend on the mesh. The four-phonon rates are sampled at random, so the lifetime and share of a mode that is scattered mostly that way can be far off.", "Tunnelling between branches is in the conductivity, and is left out of the shares of the heat and of the medians.", "The grains' walls are taken to scatter every phonon. The values by axis within one grain have the bulk crystal's tunnelling.", "An element's sites are numbered in the order in which the structure lists them.", "Wavevectors q are in the reciprocal axes of the conventional cell.", "The remaining notes are on the crystal's structure and ground state.", "The gap in r²SCAN+rVV10 is typically 20 to 30% too narrow, by our tests."], "caution": "The crystal's structure or ground state is in some doubt; see the notes after the results.", "values": {"conductivity_W_per_m_K": 2.6, "conductivity_by_axis_W_per_m_K": {"a": 1.9, "b": 4.0, "c": 2.0}, "isotopically_pure_conductivity_W_per_m_K": 2.6, "conductivity_in_100_nm_grains_W_per_m_K": 2.2, "conductivity_by_axis_within_one_100_nm_grain_W_per_m_K": {"a": 1.4, "b": 3.6, "c": 1.6}, "frequency_below_which_heat_is_carried_in_100_nm_grains_cm-1": {"50%": 69, "90%": 297}, "percent_of_heat_by_the_lowest_three_branches_in_100_nm_grains": 44, "lattice_thermal_diffusivity_mm2_per_s": 1.2, "isochoric_heat_capacity_MJ_per_m3_K": 2.24, "heat_carriers": {"median_free_path_nm": 9.2, "median_speed_km_per_s": 2.2, "median_lifetime_ps": 4.3, "percent_of_heat_capacity_that_carries_half_the_heat": 2.2}, "heat_carriers_along_the_best_direction": {"median_speed_km_per_s": 2.1, "median_lifetime_ps": 2.7, "percent_of_heat_capacity_that_carries_half_the_heat": 3.1}, "heat_carriers_along_the_worst_direction": {"median_speed_km_per_s": 1.8, "median_lifetime_ps": 12, "percent_of_heat_capacity_that_carries_half_the_heat": 0.24}, "frequency_below_which_heat_is_carried_cm-1": {"50%": 56, "90%": 270}, "percent_of_heat_by_frequency_cm-1": {"0 to 100": 69, "100 to 200": 17, "200 to 300": 6, "300 to 400": 3, "400 to 500": 0, "500 to 600": 2, "over 600": 3}, "percent_of_heat_by_branch": {"1": 15, "2": 21, "3": 17, "4": 4, "5": 3, "6": 3, "7 to 72": 38}, "modes_that_carry_the_most_heat": [{"branch": 3, "at": "q = (1/5, 0, 0)", "equivalent_wavevectors": 2, "frequency_cm-1": 25, "speed_km_per_s": 3.1, "lifetime_ps": 41, "percent_of_heat": 3.5}, {"branch": 2, "at": "q = (1/5, 0, 0)", "equivalent_wavevectors": 2, "frequency_cm-1": 21, "speed_km_per_s": 2.6, "lifetime_ps": 51, "percent_of_heat": 3.0}, {"branch": 2, "at": "q = (0, 0, 1/5)", "equivalent_wavevectors": 2, "frequency_cm-1": 24, "speed_km_per_s": 2.5, "lifetime_ps": 33, "percent_of_heat": 2.1}, {"branch": 1, "at": "q = (1/5, 1/9, 0)", "equivalent_wavevectors": 4, "frequency_cm-1": 25, "speed_km_per_s": 2.5, "lifetime_ps": 24, "percent_of_heat": 2.1}, {"branch": 3, "at": "q = (0, 1/9, 1/5)", "equivalent_wavevectors": 4, "frequency_cm-1": 52, "speed_km_per_s": 4.4, "lifetime_ps": 6.5, "percent_of_heat": 2.1}, {"branch": 2, "at": "q = (1/5, 0, 1/5)", "equivalent_wavevectors": 4, "frequency_cm-1": 25, "speed_km_per_s": 2.1, "lifetime_ps": 28, "percent_of_heat": 2.0}, {"branch": 3, "at": "q = (0, 0, 1/5)", "equivalent_wavevectors": 2, "frequency_cm-1": 34, "speed_km_per_s": 3.3, "lifetime_ps": 17, "percent_of_heat": 2.0}, {"branch": 2, "at": "q = (1/5, 1/9, 0)", "equivalent_wavevectors": 4, "frequency_cm-1": 25, "speed_km_per_s": 2.4, "lifetime_ps": 22, "percent_of_heat": 1.9}], "heat_capacity_weighted_anharmonic_linewidth_percent_of_frequency": 2.5, "cubic_forces_at_classical_thermal_displacements_percent_of_harmonic": 15, "four_phonon_percent_of_heat_carrying_phonons_scattering": 17, "tunnelling_percent_of_conductivity": 11}, "structure": {"cell": {"a": 8.458, "b": 5.242, "c": 7.251}, "sites": [["As", "4c", 0.0722, 0.25, 0.1731], ["As", "4c", 0.2665, 0.25, 0.8044], ["O", "4c", 0.2495, 0.25, 0.0555], ["O", "4c", 0.4069, 0.25, 0.4434], ["O", "8d", 0.0846, 0.5045, 0.321]], "relaxed_in": "r²SCAN+rVV10", "starting_structure": "a measured one from the Crystallography Open Database"}, "ground_state": {"method": "r²SCAN+rVV10", "program": "our DFT code", "energy_above_hull_meV_per_atom": 0, "magnetic_order": "none"}, "notes_on_the_results": {"notes": ["The conductivity would be 22% higher without four-phonon scattering, and 1% lower in the relaxation-time approximation.", "Our own correction for the longest sound waves, which phono3py's mesh samples poorly, gives 11% of the conductivity.", "Tunnelling isn't calculated again for the mean values without four-phonon scattering, with one isotope of each element and in grains, but is held at 0.29 W/(m K).", "By the fitted force constants, the lowest optical mode at Γ is 48 cm⁻¹, moving the atoms mostly along b, with 80% of its kinetic energy on As (44% on As2 and 36% on As1) and 20% on O (12% on O3); and the lowest mode of the waves that double the cell, at q = (1/2, 0, 0), is 33 cm⁻¹, moving the atoms mostly along b, with 74% of its kinetic energy on As (39% on As2 and 35% on As1) and 26% on O (15% on O3). Under 40 cm⁻¹ the fit can be off by tens of cm⁻¹, and can hide a weak instability.", "A separate calculation of its harmonic spectrum, by frozen waves, found no imaginary mode at its own wavevectors.", "The remaining notes are on the crystal's structure and ground state.", "Only estimates put some other structures of this formula higher, so one may still be lower. They rest partly on a stored DFT result in ABINIT's r²SCAN, shifted by a fit to the scale of our DFT code's r²SCAN+rVV10, and partly on structures that a learned potential relaxed, and DFT didn't."]}, "run_times": {"this_property": ["Drawing of randomly displaced supercells: 3 s on 4 vCPUs (AMD EPYC).", "Our DFT code, r²SCAN+rVV10 single point, 62 runs: from 8 s (72 atoms, 4 k-points) to 41 s (120 atoms, 6 k-points) on 16 vCPUs (AMD EPYC), summing to 16 min.", "Our DFT code, r²SCAN DFPT permittivity and Born charges with their ground state (24 atoms, 36 k-points, further k-points of its own for the field's response): 20 s on 16 vCPUs (AMD EPYC).", "phono3py and FourPhonon, phonon Boltzmann transport with three-phonon scattering and randomly sampled four-phonon processes, after a fit of force constants to given forces (24 atoms, 225 three-phonon q-points): 4.2 min on 16 vCPUs (AMD EPYC).", "Together these used 5.4 vCPU-hours."]}}